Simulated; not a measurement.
{"formula": "Mn2Pd6B", "space_group": "P4/mmm", "property": "magnetocrystalline anisotropy and orbital moments", "method": {"name": "r²SCAN with spin–orbit coupling, in the projected form, by second variation, summed by tetrahedra", "program": "dft", "known_error": "On 20 ferromagnetic metals in our tests, given their measured structures and orders, it had the measured easy direction for 16 and the anisotropy constant within a factor of two for 10, but another order can reverse its sign. r²SCAN has no unique form for spins that can tilt. On 60 random magnets with small cells, in the DFT code but with smearing, older PAW data and coarser k-meshes, the spin–orbit part in its multicollinear form, which we trust less, differed from the projected form's by a median of 21%, and had the other sign for 6. In the projected form, second variation came within 10% of self-consistent runs for 56 of the 58 of those that had both."}, "notes": ["The anisotropy is for 0 K, and includes the dipolar energy. We haven't tested the orbital moments against measurements.", "An element's sites are numbered as they come in the structure.", "The remaining notes are on the crystal's structure and ground state.", "r²SCAN can give a metal moments that are too large, or that the real one lacks, and can choose the wrong order."], "caution": "Some of these results are doubtful; see the notes after them.", "structure": {"cell": {"a": 4.127, "c": 7.638}, "sites": [["Mn", "2g", 0, 0, 0.2659], ["Pd", "2e", 0, 0.5, 0.5], ["Pd", "2f", 0, 0.5, 0], ["Pd", "2h", 0.5, 0.5, 0.2636], ["B", "1c", 0.5, 0.5, 0]], "relaxed_in": "r²SCAN", "starting_structure": "a calculated one, made by putting other elements into a structure from the Materials Project or the Crystallography Open Database and relaxing it with the learned potential PET-OMat"}, "values": {"anisotropy_constant_MJ_per_m3": 0.0031, "anisotropy_energy_meV_per_magnetic_atom": 0.0013, "easy_axis": "c", "direction_is_clear_of_the_k_point_error": false, "spin_magnetisation_T": 0.83, "orbital_moments_μB": {"spins along c": {"Mn": 0.012, "Pd1": 0.008, "Pd2": 0.002, "Pd3": 0.005}, "spins along a": {"Mn": 0.012, "Pd1": 0.008, "Pd2": 0.003, "Pd3": 0.002}}}, "ground_state": {"method": "r²SCAN", "program": "dft", "energy_above_hull_meV_per_atom": 66, "magnetic_order": "ferromagnetic"}, "notes_on_the_results": {"notes": ["Spin–orbit coupling is added to the collinear state by second variation. In r²SCAN the spin moments within atomic spheres are Mn 4.31, Pd1 0.15, Pd2 0.08, Pd3 0.09 μB.", "The easy axis comes out as c. Spins at right angles to it, along a, cost 0.0013 meV per magnetic atom more, so K = 0.0031 MJ/m³, to within about 0.0157 from the k-points and how they are summed. K is too near its error, so which direction is easier isn't settled.", "In meV per magnetic atom, the energy along a less that along c is made of −0.0143 from spin–orbit coupling in second variation with smearing, +0.0009 from removing the smearing and +0.0146 from the dipolar fields between the atoms (without a sample's shape). Half the change in each element's spin–orbit energy is Mn −0.0044, Pd −0.0116, B −0.0001. That splits what two elements cause together equally between them, and would add up to the first part if second order were exact.", "Orbital moments are means over a site's atoms, projected on orthogonalised (Löwdin) atomic orbitals, in second variation, and positive where parallel to the atom's spin.", "The anisotropy field 2|K|/M would be 0.0094 T and the hardness 0.07, but no field, magnetic hardness or energy product is given as a value, since K's sign isn't settled.", "The dipolar part is summed over the spin density of the run without spin–orbit coupling. It leaves out each atom's field on itself, taking an atom to be all the points that lie nearest to it. With touching spheres as the atoms, it would be +0.0144 meV per magnetic atom, in place of +0.0146.", "In its projected form, r²SCAN sees the spin density only along the direction that is being tested, so a tilt of the spins away from that direction has no exchange field.", "The finest k-mesh has 3,240 points. The directions' energies are summed on it by tetrahedra, which have no smearing but converge more slowly with the k-mesh. The density, the spin and orbital moments and the elements' shares have a Gaussian smearing of 0.1 eV. The PAW data and the cutoff, of 528 eV, are the defaults of the DFT code.", "The remaining notes are on the crystal's structure and ground state.", "The crystal lies 66 meV per atom above another structure of this formula, one from Alexandria in space group Fm-3m."]}, "run_times": {"this_property": ["r²SCAN single point (9 atoms, 405 k-points, spin-polarised): 32 s on 4 vCPUs (Intel Xeon).", "NumPy and SciPy, dipolar sum over the spin density: 7 s on 4 vCPUs (Intel Xeon).", "r²SCAN single point with force-theorem magnetic anisotropy, continued from the converged state (9 atoms, 405 k-points, 3,240-point k-mesh for the non-self-consistent bands, spin-polarised): 4.5 min on 4 vCPUs (Intel Xeon).", "Together these used 21 vCPU-minutes."]}}